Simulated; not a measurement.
{"material": "amorphous Ga₀.₉Hf₀.₁O₁.₅₅ on 4H-SiC", "family": "amorphous insulators on GaN and silicon carbide", "design": {"channel": "4H-SiC", "host": "Ga", "guest": "Hf", "share": 0.1, "nitrogen": 0}, "what": "one cell of amorphous Ga₀.₉Hf₀.₁O₁.₅₅", "formula": "Ga42Hf5O73", "method": "Quenched from the melt with the learned potential PET-MAD, which also gave the vibrations, and relaxed with its cell in r²SCAN (our DFT code). The gap with vibrations is from one snapshot, so its difference from the gap at rest is noisy. A gap is at Γ. It passes over one filled level for every 20 anions, and up to as many empty ones that are spread over fewer than ten atoms. The optical permittivity is from r²SCAN in VASP.", "check_against_measurements": {"summary": "Barriers for holes were compared with 18 photoemission values from three groups, mostly of simple oxides on GaN. A change of insulator within one group's values was 0.63 eV off, against 1.03 eV for predicting no change, but among the metal oxides alone it was hardly better than predicting no change. Barriers for electrons failed the same check (1.6 eV off, no better than no change), and oxynitrides, the interface's own dipole and the other properties are unchecked.", "properties": {"barrier for holes": {"bar": "missed, with an error in a change of 0.63 eV, where 0.5 was allowed and predicting no change gives 1.03", "least_change_taken_as_resolved": "0.65 eV"}}, "failed": {"barrier for electrons": "an error in a change of 1.63 eV, against a bar of 0.50 and 1.60 for predicting no change"}}, "known_limit": "Against 12 measured cases on GaN and SiC, ten of this method's conduction edges were within about 0.8 eV, as often high as low. MgO's was about 3 eV too low, and that of an oxide of Al and Ti 1.5 eV too high. So a change in the barrier for electrons between insulators was no better than predicting none.", "caveats": ["By our own rule, a cell is partly crystallised if its cations' strongest Bragg peak is over half a perfect crystal's. Glassy ones have 0.15 to 0.4 of it, and some lie between.", "The hybrid's gaps of these glasses can miss those of real films by about 2 eV either way. Silica's is 9.9 eV against a measured 8.9 (Afanas'ev and Stesmans, 2000), and MgO's barriers on GaN are 2.3 eV for holes and 0.1 for electrons, against a measured 1.2 and 2.8 (Supardan and colleagues, 2019)."], "quench_ps": 14.7, "partly_crystallised": false, "density_g_cm3": 5.538, "optical_permittivity_zz": 3.53, "gap_ev": {"r2scan": 2.958, "hse06": 4.075, "dielectric_dependent_pbe0": 5.139, "dielectric_dependent_pbe0_with_vibrations": 4.824}, "cations": {"Ga": {"anions_around": 4.429, "median_bond_angstrom": 1.883}, "Hf": {"anions_around": 6.6, "median_bond_angstrom": 2.123}}, "largest_force_left_ev_angstrom": 0.029, "structure_from_learned_potential": {"lattice_angstrom": [[11.446, 0.0, 0.0], [0.0, 11.446, 0.0], [0.0, 0.0, 11.446]], "sites_fractional": [["O", 0.2701, 0.0691, 0.9922], ["Ga", 0.5085, 0.9018, 0.2743], ["O", 0.9814, 0.0647, 0.5404], ["O", 0.4171, 0.6147, 0.6123], ["Ga", 0.0029, 0.0897, 0.2502], ["O", 0.9449, 0.8979, 0.0387], ["Ga", 0.9499, 0.5819, 0.9753], ["O", 0.2942, 0.5147, 0.0549], ["O", 0.9427, 0.2623, 0.2086], ["Ga", 0.0778, 0.4805, 0.5294], ["O", 0.1993, 0.7337, 0.6704], ["O", 0.5019, 0.3126, 0.4614], ["O", 0.7677, 0.3722, 0.5438], ["Hf", 0.7828, 0.9416, 0.0857], ["O", 0.7883, 0.6116, 0.9488], ["O", 0.2427, 0.0963, 0.7703], ["O", 0.3228, 0.0592, 0.2606], ["O", 0.0256, 0.1036, 0.887], ["Ga", 0.4137, 0.399, 0.3585], ["Ga", 0.8008, 0.3569, 0.7044], ["O", 0.071, 0.2133, 0.6681], ["O", 0.9476, 0.5726, 0.5635], ["O", 0.6269, 0.415, 0.0193], ["O", 0.6812, 0.2489, 0.1516], ["O", 0.2928, 0.2969, 0.3683], ["Ga", 0.5452, 0.8614, 0.7501], ["Ga", 0.71, 0.7043, 0.27], ["O", 0.1594, 0.4833, 0.2722], ["Ga", 0.6384, 0.5758, 0.0178], ["Ga", 0.1486, 0.553, 0.1273], ["O", 0.9425, 0.4217, 0.747], ["Ga", 0.083, 0.9718, 0.9803], ["O", 0.4938, 0.5135, 0.8604], ["Ga", 0.8175, 0.8922, 0.6393], ["Ga", 0.1445, 0.3258, 0.3065], ["O", 0.7662, 0.0809, 0.9694], ["O", 0.417, 0.8585, 0.1456], ["Ga", 0.3711, 0.6058, 0.9362], ["O", 0.9437, 0.8277, 0.5405], ["Ga", 0.5043, 0.3499, 0.8625], ["O", 0.7937, 0.1976, 0.7337], ["O", 0.6895, 0.3949, 0.3366], ["O", 0.0354, 0.6669, 0.0809], ["Ga", 0.4554, 0.2282, 0.6096], ["O", 0.6039, 0.5743, 0.5159], ["Ga", 0.6241, 0.4057, 0.1864], ["O", 0.7353, 0.1584, 0.3917], ["Ga", 0.8686, 0.1022, 0.8461], ["O", 0.3805, 0.295, 0.9511], ["Ga", 0.7385, 0.7359, 0.8509], ["Ga", 0.3423, 0.3678, 0.0938], ["O", 0.0348, 0.9414, 0.3118], ["O", 0.4069, 0.8975, 0.6698], ["O", 0.0375, 0.3541, 0.4447], ["O", 0.4699, 0.1355, 0.7546], ["Ga", 0.259, 0.1964, 0.8976], ["Ga", 0.6469, 0.0349, 0.4677], ["O", 0.1713, 0.4394, 0.6562], ["O", 0.0133, 0.6348, 0.8356], ["O", 0.6237, 0.244, 0.8683], ["O", 0.0747, 0.1068, 0.1063], ["O", 0.737, 0.5087, 0.7284], ["Ga", 0.7326, 0.5042, 0.4504], ["Ga", 0.1642, 0.7298, 0.8319], ["O", 0.9083, 0.9809, 0.7415], ["O", 0.6115, 0.158, 0.5794], ["O", 0.6185, 0.9234, 0.1534], ["Ga", 0.6366, 0.1251, 0.7456], ["Hf", 0.5592, 0.545, 0.6919], ["O", 0.2779, 0.7435, 0.9588], ["Ga", 0.3751, 0.0094, 0.7892], ["Ga", 0.2768, 0.8029, 0.1063], ["Ga", 0.0478, 0.2048, 0.506], ["O", 0.6671, 0.575, 0.1791], ["O", 0.8006, 0.6326, 0.3867], ["O", 0.4992, 0.366, 0.6942], ["O", 0.6934, 0.8368, 0.963], ["O", 0.669, 0.9634, 0.7358], ["O", 0.8471, 0.0526, 0.212], ["O", 0.0269, 0.4549, 0.0463], ["Ga", 0.2374, 0.1092, 0.1423], ["Ga", 0.2871, 0.8325, 0.5775], ["O", 0.22, 0.6916, 0.2076], ["Ga", 0.0868, 0.349, 0.7553], ["Ga", 0.2422, 0.6309, 0.354], ["O", 0.8265, 0.7949, 0.2024], ["O", 0.1408, 0.3059, 0.8992], ["O", 0.2107, 0.2806, 0.1411], ["Hf", 0.0172, 0.2777, 0.0389], ["O", 0.1223, 0.8936, 0.8378], ["O", 0.3958, 0.5564, 0.3576], ["O", 0.5704, 0.7592, 0.3394], ["O", 0.7238, 0.9084, 0.5115], ["O", 0.1697, 0.9454, 0.5687], ["O", 0.3412, 0.7673, 0.4392], ["O", 0.4626, 0.3735, 0.2032], ["O", 0.3394, 0.1411, 0.5465], ["Ga", 0.9009, 0.5899, 0.7198], ["Ga", 0.5327, 0.8453, 0.0248], ["Ga", 0.3493, 0.1372, 0.3922], ["Ga", 0.6599, 0.2801, 0.4626], ["O", 0.5135, 0.6797, 0.0056], ["O", 0.2607, 0.582, 0.819], ["O", 0.5105, 0.0184, 0.3838], ["O", 0.1048, 0.1671, 0.3533], ["O", 0.1951, 0.58, 0.4954], ["O", 0.8285, 0.7429, 0.7216], ["O", 0.4706, 0.9161, 0.8879], ["Ga", 0.2634, 0.5817, 0.6559], ["Ga", 0.9333, 0.6944, 0.4559], ["O", 0.8702, 0.2857, 0.9573], ["O", 0.5975, 0.7113, 0.763], ["Ga", 0.7952, 0.2013, 0.2494], ["Ga", 0.04, 0.9336, 0.4687], ["Ga", 0.7183, 0.2493, 0.9954], ["Ga", 0.4764, 0.665, 0.449], ["Hf", 0.0811, 0.0306, 0.7109], ["Hf", 0.0118, 0.801, 0.1939], ["O", 0.0394, 0.7082, 0.342], ["O", 0.1503, 0.8967, 0.1128]]}, "structure_after_r2scan": {"lattice_angstrom": [[11.404, -0.0, -0.091], [-0.0, 11.355, 0.066], [-0.091, 0.066, 11.553]], "sites_fractional": [["O", 0.2594, 0.0616, 0.9967], ["Ga", 0.5047, 0.9053, 0.2684], ["O", 0.9768, 0.0651, 0.539], ["O", 0.4183, 0.621, 0.6155], ["Ga", 0.9983, 0.0912, 0.2512], ["O", 0.9417, 0.8979, 0.0377], ["Ga", 0.9541, 0.5847, 0.9764], ["O", 0.2945, 0.5099, 0.0534], ["O", 0.9386, 0.2639, 0.2077], ["Ga", 0.0784, 0.4806, 0.5332], ["O", 0.1997, 0.7347, 0.6709], ["O", 0.5076, 0.3128, 0.4571], ["O", 0.769, 0.3744, 0.5466], ["Hf", 0.7802, 0.945, 0.0824], ["O", 0.7931, 0.6174, 0.952], ["O", 0.2428, 0.0965, 0.7721], ["O", 0.315, 0.0459, 0.2652], ["O", 0.027, 0.1003, 0.8856], ["Ga", 0.4164, 0.3977, 0.3537], ["Ga", 0.8011, 0.358, 0.7071], ["O", 0.0703, 0.2121, 0.6681], ["O", 0.9484, 0.5736, 0.5659], ["O", 0.6453, 0.4221, 0.026], ["O", 0.676, 0.2464, 0.1492], ["O", 0.3007, 0.288, 0.3631], ["Ga", 0.5452, 0.861, 0.7511], ["Ga", 0.7066, 0.7109, 0.273], ["O", 0.165, 0.4794, 0.2732], ["Ga", 0.6453, 0.5832, 0.0226], ["Ga", 0.153, 0.5519, 0.1295], ["O", 0.9443, 0.4218, 0.7478], ["Ga", 0.083, 0.9689, 0.9799], ["O", 0.4908, 0.5049, 0.8594], ["Ga", 0.8178, 0.8926, 0.638], ["Ga", 0.1495, 0.3221, 0.3095], ["O", 0.7624, 0.0831, 0.9661], ["O", 0.4148, 0.8596, 0.1402], ["Ga", 0.3722, 0.6016, 0.9367], ["O", 0.9432, 0.8286, 0.5396], ["Ga", 0.4909, 0.34, 0.8484], ["O", 0.7957, 0.1976, 0.7333], ["O", 0.6951, 0.3971, 0.3366], ["O", 0.0376, 0.6683, 0.0842], ["Ga", 0.458, 0.2295, 0.601], ["O", 0.6031, 0.5745, 0.519], ["Ga", 0.6275, 0.4084, 0.1876], ["O", 0.7379, 0.1578, 0.3911], ["Ga", 0.869, 0.1031, 0.8488], ["O", 0.38, 0.2853, 0.9518], ["Ga", 0.7416, 0.7397, 0.8511], ["Ga", 0.3433, 0.3615, 0.0917], ["O", 0.0312, 0.9412, 0.3127], ["O", 0.4089, 0.899, 0.6653], ["O", 0.0436, 0.3552, 0.446], ["O", 0.4729, 0.142, 0.7521], ["Ga", 0.2529, 0.1898, 0.9023], ["Ga", 0.6476, 0.0364, 0.4668], ["O", 0.1735, 0.4377, 0.6589], ["O", 0.0146, 0.6358, 0.8366], ["O", 0.6271, 0.2557, 0.8619], ["O", 0.0683, 0.1063, 0.109], ["O", 0.7381, 0.51, 0.7299], ["Ga", 0.7318, 0.507, 0.4529], ["Ga", 0.1653, 0.7283, 0.8313], ["O", 0.9067, 0.9823, 0.7409], ["O", 0.6148, 0.1578, 0.5781], ["O", 0.6168, 0.923, 0.1509], ["Ga", 0.6398, 0.1273, 0.7452], ["Hf", 0.5592, 0.5458, 0.6949], ["O", 0.2748, 0.7391, 0.9614], ["Ga", 0.3781, 0.0132, 0.7783], ["Ga", 0.2739, 0.8, 0.1059], ["Ga", 0.0453, 0.2051, 0.5068], ["O", 0.6631, 0.5828, 0.1832], ["O", 0.7974, 0.638, 0.3903], ["O", 0.4907, 0.3682, 0.6858], ["O", 0.6907, 0.8375, 0.9617], ["O", 0.6685, 0.9642, 0.7354], ["O", 0.8426, 0.052, 0.2112], ["O", 0.0301, 0.4556, 0.0487], ["Ga", 0.2312, 0.0998, 0.146], ["Ga", 0.2863, 0.8325, 0.5766], ["O", 0.2252, 0.6876, 0.2095], ["Ga", 0.0877, 0.3467, 0.7567], ["Ga", 0.2426, 0.6289, 0.3565], ["O", 0.8248, 0.7969, 0.2032], ["O", 0.1388, 0.3041, 0.9016], ["O", 0.2123, 0.2749, 0.1418], ["Hf", 0.0171, 0.2789, 0.0421], ["O", 0.1208, 0.8914, 0.8383], ["O", 0.3962, 0.5553, 0.3634], ["O", 0.5668, 0.7646, 0.3409], ["O", 0.72, 0.9067, 0.5128], ["O", 0.1682, 0.9469, 0.5707], ["O", 0.339, 0.7685, 0.44], ["O", 0.4651, 0.3764, 0.2003], ["O", 0.3457, 0.1344, 0.5428], ["Ga", 0.9017, 0.5905, 0.7206], ["Ga", 0.5294, 0.8462, 0.0214], ["Ga", 0.3595, 0.1273, 0.3898], ["Ga", 0.666, 0.2807, 0.4622], ["O", 0.5135, 0.6788, 0.0016], ["O", 0.2627, 0.5815, 0.8182], ["O", 0.5118, 0.0249, 0.3767], ["O", 0.1008, 0.1665, 0.3554], ["O", 0.1948, 0.5812, 0.4977], ["O", 0.8291, 0.7444, 0.7223], ["O", 0.468, 0.9177, 0.8834], ["Ga", 0.2652, 0.5822, 0.6571], ["Ga", 0.9344, 0.6949, 0.456], ["O", 0.8713, 0.2851, 0.9563], ["O", 0.5986, 0.7104, 0.7661], ["Ga", 0.7913, 0.2016, 0.2475], ["Ga", 0.0389, 0.936, 0.4684], ["Ga", 0.7165, 0.2625, 0.9943], ["Ga", 0.4763, 0.6675, 0.4516], ["Hf", 0.0791, 0.0282, 0.7115], ["Hf", 0.0081, 0.801, 0.1957], ["O", 0.039, 0.7049, 0.3418], ["O", 0.1481, 0.8958, 0.1163]]}, "run_times": ["r²SCAN and HSE06 on the channel's crystal in our DFT code (8 atoms): 8 s on 16 vCPUs (Intel Xeon).", "melt, quench and vibrations of the glass with PET-MAD, 6 runs (120 atoms): 2,593 to 2,874 s each on 4 vCPUs (AMD EPYC).", "r²SCAN relaxation of the glass in our DFT code, 6 runs (120 atoms): 208 to 909 s each on 16 vCPUs (AMD EPYC, Intel Xeon).", "levels of the glass in our DFT code, once with HSE06 and twice with dielectric-dependent PBE0, 6 runs (120 atoms): 415 to 1,217 s each on 16 vCPUs (AMD EPYC, Intel Xeon).", "melt and quench of the insulator on the channel with PET-MAD, 10 runs (292 atoms): 1,308 to 3,295 s each on 16 vCPUs (AMD EPYC).", "r²SCAN relaxation of the stack in our DFT code, 10 runs (388 atoms): 197 to 800 s each on 16 vCPUs (AMD EPYC, Intel Xeon)."]}